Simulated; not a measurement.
{"formula": "Pb5S2I6", "space_group": "C2/m", "property": "relaxed structure and ground state", "method": {"name": "MS2", "program": "VASP 6.6.1", "in_general": "The crystal is relaxed with density functional theory in VASP, a plane-wave PAW code, using MS2, a meta-GGA functional, with spin. DFT starts from a learned potential's guess (PET-MAD or PET-OMat) where that lies near the starting structure, and from the starting structure too where the guess goes far. A few collinear magnetic orders are tried wherever a moment survives, and the relaxation keeps the starting symmetry unless such an order lowers it. All this is at 0 K, for perfectly ordered crystals, without zero-point energy, spin–orbit coupling, a Hubbard U or long-range dispersion forces. VASP gives the energies, forces and stresses, and our own optimiser moves the atoms and the cell, with the stress corrected for the finite cutoff. In our tests, runs on one structure settled in states up to 0.17 eV per atom apart, and volumes were up to 8% too small.", "caveats": ["Spin–orbit coupling, which is left out, may narrow this gap. In our tests on 186 insulators with lead, pooled over methods from PBE and r²SCAN to hybrids and G₀W₀, it took 0.3 eV off the gap in the median, and up to 1.4."]}, "values": {"volume_Å3_per_atom": 36.42, "density_g_per_cm3": 6.53, "formation_energy_eV_per_atom": -0.564, "band_gap_eV": 2.05, "least_direct_gap_eV": 2.05, "magnetic_order": "none"}, "structure": {"cell": {"a": 14.564, "b": 4.435, "c": 14.819, "beta": 98.34}, "sites": [["Pb", "2a", 0, 0, 0], ["Pb", "4i", 0.1284, 0, 0.4656], ["Pb", "4i", 0.2129, 0, 0.757], ["S", "4i", 0.2813, 0, 0.5954], ["I", "4i", 0.1265, 0, 0.1992], ["I", "4i", 0.37, 0, 0.0717], ["I", "4i", 0.4267, 0, 0.3608]], "relaxed_in": "MS2", "starting_structure": "a measured one from the Crystallography Open Database", "before_relaxation": {"space_group": "C2/m", "cell": {"a": 14.338, "b": 4.437, "c": 14.552, "beta": 98.04}, "sites": [["Pb", "2a", 0, 0, 0], ["Pb", "4i", 0.1266, 0, 0.4633], ["Pb", "4i", 0.2164, 0, 0.7606], ["S", "4i", 0.2803, 0, 0.5943], ["I", "4i", 0.1185, 0, 0.2043], ["I", "4i", 0.3637, 0, 0.064], ["I", "4i", 0.4266, 0, 0.3565]]}}, "measured": ["Measured at an unlisted temperature: a = 14.338 Å, b = 4.437 Å, c = 14.552 Å and β = 98.04° (Zeitschrift für Naturforschung B 25, 223, 1970; COD 7222854). The relaxed volume is 3.3% larger. In the measured cell, the relaxed fractional coordinates put every atom within 0.15 Å of its measured place."], "notes_on_the_results": {"notes": ["Relaxed Pb₅S₂I₆: space group C2/m, 13 atoms in the primitive cell, 36.42 Å³ per atom, 6.53 g/cm³", "Neighbours: Pb1 has 6 I (4 at 3.20 and 2 at 3.25 Å) [PbI₆ octahedron]. Pb2 has 3 S (1 at 2.72 and 2 at 2.79 Å) and 4 I (2 at 3.57 and 2 at 3.83 Å) [1 more I at 3.94 Å]. Pb3 has 1 S at 2.72 Å and 6 I (2 at 3.22, 2 at 3.33 and 2 at 3.70 Å). S has 4 Pb (2 at 2.72 and 2 at 2.79 Å). I1 has 3 Pb (2 at 3.22 and 1 at 3.25 Å). I2 has 4 Pb (2 at 3.20 and 2 at 3.70 Å, the nearest two 88° apart). I3 has 6 Pb (2 at 3.33, 2 at 3.57 and 2 at 3.83 Å).", "Formation energy: −0.564 eV per atom, from fcc Pb (space group Fm-3m), orthorhombic S₈ (space group Fddd) and solid I₂ (space group Cmce).", "Magnetism: no moments survive from a start with parallel spins.", "Band gap (MS2): 2.05 eV, direct, at the zone-boundary point k = (1, 0, 0). Spin–orbit coupling, which is left out, may narrow this gap. In our tests on 186 insulators with lead, pooled over methods from PBE and r²SCAN to hybrids and G₀W₀, it took 0.3 eV off the gap in the median, and up to 1.4. Here k is in the reciprocal axes of the conventional cell."]}, "run_times": {"this_calculation": ["VASP, MS2 single point (13 atoms, 15 k-points, spin-polarised, light settings): 4.3 min on 4 vCPUs (Intel Xeon).", "The learned potential PET-OMat, finite-difference Hessian to precondition DFT's relaxation, 2 runs (13 atoms): 9 to 11 s each on 4 vCPUs (AMD EPYC).", "VASP, MS2 relaxation, 2 runs (13 atoms): 6.5 min (48 k-points, 3 steps) and 6.8 min (15 k-points, 6 steps) on 16 vCPUs (AMD EPYC).", "VASP, MS2 single point with band energies (13 atoms, 25 k-points, bands at 73 k-points): 7.3 min on 16 vCPUs (AMD EPYC).", "Together these used 5.8 vCPU-hours."]}}